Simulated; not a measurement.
{"formula": "Zr3CoIr2Ga2Al", "space_group": "Amm2", "property": "Bader charges", "method": {"name": "r²SCAN, with Bader's analysis of the density", "program": "our DFT code", "known_error": "In our tests on over 100 crystals, our DFT code's and VASP's mean charges of an element differed by 0.01 e in the median, and by about 0.3 e at most, in perchlorates, where our DFT code's match a calculation with all the electrons."}, "notes": ["A Bader charge is not an oxidation state: in a salt it's usually smaller, and in an alloy it also counts how the atoms share the space.", "Our own script averages the atoms' charges, and gives any maximum of the density on a bond between two like atoms of a non-metal or metalloid to those atoms.", "Electrons between the atoms, as in an electride, count as an atom's unless the density has a maximum there.", "The values leave out spin–orbit coupling.", "The remaining notes are on the crystal's structure and ground state.", "r²SCAN puts the magnetic metals Cr, Fe and Co too low in energy beside many of their compounds, so one that has been made can seem unstable, most of all where that element is among its competing phases.", "r²SCAN can give a metal moments that are too large, or that the real one lacks, and can choose the wrong order."], "caution": "The crystal's structure or ground state is in some doubt; see the notes after the results.", "structure": {"cell": {"a": 3.289, "b": 12.587, "c": 7.229}, "sites": [["Zr", "2a", 0, 0, 0], ["Zr", "4d", 0, 0.1972, 0.4176], ["Co", "2a", 0, 0, 0.6122], ["Ir", "4e", 0.5, 0.1647, 0.1158], ["Ga", "4e", 0.5, 0.1307, 0.7411], ["Al", "2b", 0.5, 0, 0.3528]], "relaxed_in": "r²SCAN", "starting_structure": "a calculated one from the Open Quantum Materials Database"}, "values": {"mean_charges_e": {"Zr": 1.64, "Co": -1.49, "Ir": -2.26, "Ga": -0.17, "Al": 1.41}, "mean_basin_volumes_Å3": {"Zr": 13.3, "Co": 18.5, "Ir": 25.2, "Ga": 16.0, "Al": 9.1}}, "ground_state": {"method": "r²SCAN", "program": "our DFT code", "energy_above_hull_meV_per_atom": 17, "magnetic_order": "ferromagnetic", "kind_of_order_is_decided_in_this_method": false}, "notes_on_the_results": {"notes": ["The remaining notes are on the crystal's structure and ground state.", "The magnetic order is undecided, since the lowest states are too close to rank with confidence."]}, "run_times": {"this_property": ["Our DFT code, r²SCAN single point with Bader charges (9 atoms, 624 k-points, spin-polarised): 54 s on 16 vCPUs (AMD EPYC)."]}}